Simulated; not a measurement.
{"material": "Cu₃Au(111) on MoO₂(−101) (tugarinovite structure)", "family": "metal films on metallic oxides", "design": {"metal": "Cu3Au(111)", "substrate": "MoO2(-101)"}, "interface": "Cu₃Au(111) on MoO₂(−101) (tugarinovite structure)", "metal_structure": "L1₂", "model": "A clean film on a clean face, at 0 K. It is strained to a common cell with at least six of its atoms to a layer, and never to a smaller one or a multiple of that, even where the two lattices match, so it usually meets the face at many different sites. The work of adhesion is the work to part them, or twice the metal's surface energy if that is less. The contact angle follows from it by the Young–Dupré equation.", "method": "r²SCAN+rVV10 with PAW at 450 eV, in the DFT code. The learned potential PET-MAD searched for the face's reconstruction and the film's placing, and DFT relaxed the lowest that it found, with the ceramic's lower half held and the film's outer layers rigid. There is no dipole correction. Each material's crystal and surface energy, and an insulator's band edges, were calculated once beforehand, and aren't among this design's timed runs.", "check_against_measurements": {"summary": "No measurement of wetting was found for these crystals, so the values are unchecked. On insulating oxides and halides, the same method's changes were 0.73 J/m² off, against 0.84 for predicting none.", "properties": {}}, "known_limit": "The work to part is the strained film's, while the metal's surface energy is the unstrained one. The contact angle, the cap on the work of adhesion and any interface energy therefore mix the two, and may be biased where the strain changes the film's area by over 5%, as it does in this cell. The size of that bias wasn't calculated. There is no Hubbard U, and no spin unless the metal is a magnet, so the oxide's metal ions at the cut face may be poorly described.", "warnings": ["To fit the cell, the film is strained by over 7% in one direction, far more than a thick film would hold. The work to part is that strained film's, while the metal's surface energy, which sets the contact angle and caps the work of adhesion, is the unstrained one.", "The film is perfectly ordered, and none of its elements is let gather at a face. Its contact angle is only formal."], "caution": "Some of these results are doubtful; see the notes after them.", "work_of_adhesion_J_per_m2": 0.91, "work_to_part_J_per_m2": 0.91, "work_to_part_before_sides_relax_J_per_m2": 1.74, "work_to_part_by_PET_MAD_J_per_m2": 0.2, "given_back_as_sides_relax_J_per_m2": {"film": 0.2, "ceramic": 0.63}, "contact_angle_degrees": 116, "metal_surface_energy_J_per_m2": 1.63, "ceramic_surface_energy_mean_of_both_faces_J_per_m2": 2.04, "first_layer_above_highest_ceramic_atom_angstrom": 1.44, "first_layer_to_nearest_ceramic_atom": {"Au–O": {"least_angstrom": 2.23, "mean_angstrom": 2.68, "film_atoms": 6, "film_atoms_near_the_least": 2, "near_means_within_angstrom": 0.35}, "Au–Mo": {"least_angstrom": 2.86, "mean_angstrom": 3.18, "film_atoms": 6, "film_atoms_near_the_least": 4, "near_means_within_angstrom": 0.35}, "Cu–O": {"least_angstrom": 1.95, "mean_angstrom": 2.25, "film_atoms": 18, "film_atoms_near_the_least": 12, "near_means_within_angstrom": 0.35}, "Cu–Mo": {"least_angstrom": 2.79, "mean_angstrom": 3.14, "film_atoms": 18, "film_atoms_near_the_least": 11, "near_means_within_angstrom": 0.35}}, "in_the_top_angstrom_of_a_cell_of_the_bare_face": "2 O", "area_angstrom2": 135.2, "film_principal_strains": [0.0182, -0.0745], "angle_as_laid_between_film_shortest_in_plane_bond_and_face_shortest_repeat_degrees": 0.0, "k_mesh": [5, 1, 1], "crystals": ["MoO₂ is indexed in P21/c, with a = 5.522 Å, b = 4.864 Å, c = 5.625 Å, β = 120.2°, as DFT relaxed it. It started from the Materials Project's entry mp-559140, which PET-MAD relaxed first.", "Cu₃Au is indexed in Pm-3m, with a = 3.716 Å, as DFT relaxed it. It started from the Crystallography Open Database's entry 9013496, which PET-MAD relaxed first."], "structure_relaxed_by_PET_MAD": {"cell_angstrom": [[0.0, 4.864, 0.0], [-27.803, 0.0, 0.0], [0.0, 0.0, 29.695]], "elements": ["O", "O", "O", "O", "O", "O", "O", "O", "O", "O", "Mo", "Mo", "Mo", "Mo", "Mo", "Mo", "Mo", "Mo", "Mo", "Mo", "O", "O", "O", "O", "O", "O", "O", "O", "O", "O", "O", "O", "O", "O", "O", "O", "O", "O", "O", "O", "Mo", "Mo", "Mo", "Mo", "Mo", "Mo", "Mo", "Mo", "Mo", "Mo", "O", "O", "O", "O", "O", "O", "O", "O", "O", "O", "O", "O", "O", "O", "O", "O", "O", "O", "O", "O", "Mo", "Mo", "Mo", "Mo", "Mo", "Mo", "Mo", "Mo", "Mo", "Mo", "O", "O", "O", "O", "O", "O", "O", "O", "O", "O", "O", "O", "O", "O", "O", "O", "O", "O", "O", "O", "Mo", "Mo", "Mo", "Mo", "Mo", "Mo", "Mo", "Mo", "Mo", "Mo", "O", "O", "O", "O", "O", "O", "O", "O", "O", "O", "Cu", "Cu", "Cu", "Cu", "Cu", "Cu", "Cu", "Cu", "Cu", "Cu", "Cu", "Cu", "Cu", "Cu", "Cu", "Cu", "Cu", "Cu", "Au", "Au", "Au", "Au", "Au", "Au", "Cu", "Cu", "Cu", "Cu", "Cu", "Cu", "Cu", "Cu", "Cu", "Cu", "Cu", "Cu", "Cu", "Cu", "Cu", "Cu", "Cu", "Cu", "Au", "Au", "Au", "Au", "Au", "Au", "Cu", "Cu", "Cu", "Cu", "Cu", "Cu", "Cu", "Cu", "Cu", "Cu", "Cu", "Cu", "Cu", "Cu", "Cu", "Cu", "Cu", "Cu", "Au", "Au", "Au", "Au", "Au", "Au", "Cu", "Cu", "Cu", "Cu", "Cu", "Cu", "Cu", "Cu", "Cu", "Cu", "Cu", "Cu", "Cu", "Cu", "Cu", "Cu", "Cu", "Cu", "Au", "Au", "Au", "Au", "Au", "Au"], "positions_angstrom": [[-1.455, 0.187, 5.5], [-7.016, 0.187, 5.5], [-12.577, 0.187, 5.5], [-18.137, 0.187, 5.5], [-23.698, 0.187, 5.5], [-4.354, 4.06, 5.898], [-9.915, 4.06, 5.898], [-15.475, 4.06, 5.898], [-21.036, 4.06, 5.898], [-26.597, 4.06, 5.898], [-2.845, 4.842, 6.731], [-8.405, 4.842, 6.731], [-13.966, 4.842, 6.731], [-19.527, 4.842, 6.731], [-25.087, 4.842, 6.731], [-0.232, 4.774, 6.943], [-5.792, 4.774, 6.943], [-11.353, 4.774, 6.943], [-16.914, 4.774, 6.943], [-22.474, 4.774, 6.943], [-4.331, 1.032, 7.688], [-9.891, 1.032, 7.688], [-15.452, 1.032, 7.688], [-21.013, 1.032, 7.688], [-26.573, 1.032, 7.688], [-1.591, 1.063, 7.896], [-7.152, 1.063, 7.896], [-12.713, 1.063, 7.896], [-18.273, 1.063, 7.896], [-23.834, 1.063, 7.896], [-2.921, 3.517, 8.111], [-8.482, 3.517, 8.111], [-14.042, 3.517, 8.111], [-19.603, 3.517, 8.111], [-25.164, 3.517, 8.111], [-0.251, 3.385, 8.22], [-5.812, 3.385, 8.22], [-11.373, 3.385, 8.22], [-16.933, 3.385, 8.22], [-22.494, 3.385, 8.22], [-4.225, 2.433, 9.199], [-9.785, 2.433, 9.199], [-15.346, 2.433, 9.199], [-20.907, 2.433, 9.199], [-26.467, 2.433, 9.199], [-1.755, 2.453, 9.308], [-7.316, 2.453, 9.308], [-12.876, 2.453, 9.308], [-18.437, 2.453, 9.308], [-23.998, 2.453, 9.308], [-0.179, 1.479, 10.226], [-5.739, 1.479, 10.226], [-11.3, 1.479, 10.226], [-16.861, 1.479, 10.226], [-22.421, 1.479, 10.226], [-3.039, 1.378, 10.389], [-8.6, 1.378, 10.389], [-14.161, 1.378, 10.389], [-19.721, 1.378, 10.389], [-25.282, 1.378, 10.389], [-4.377, 3.81, 10.517], [-9.937, 3.81, 10.517], [-15.498, 3.81, 10.517], [-21.059, 3.81, 10.517], [-26.619, 3.81, 10.517], [-1.653, 3.901, 10.696], [-7.227, 3.899, 10.711], [-12.783, 3.897, 10.711], [-18.348, 3.896, 10.702], [-23.906, 3.898, 10.71], [-0.101, 0.035, 11.599], [-5.67, 0.041, 11.58], [-11.232, 0.036, 11.606], [-16.79, 0.031, 11.593], [-22.346, 0.038, 11.593], [-3.173, -0.023, 11.696], [-8.744, -0.022, 11.724], [-14.301, -0.023, 11.721], [-19.858, -0.026, 11.715], [-25.421, -0.022, 11.727], [-1.603, 0.989, 12.704], [-7.15, 1.001, 12.702], [-12.729, 0.999, 12.736], [-18.284, 1.003, 12.674], [-23.833, 0.998, 12.71], [-4.449, 1.056, 12.834], [-10.037, 1.064, 12.856], [-15.588, 1.081, 12.82], [-21.139, 1.066, 12.842], [-26.711, 1.07, 12.856], [-0.249, 3.525, 13.064], [-5.822, 3.566, 13.061], [-11.38, 3.548, 13.092], [-16.955, 3.524, 13.045], [-22.49, 3.562, 13.065], [-3.07, 3.456, 13.134], [-8.636, 3.446, 13.235], [-14.196, 3.461, 13.201], [-19.764, 3.468, 13.212], [-25.318, 3.453, 13.224], [-1.548, 2.358, 13.977], [-7.116, 2.346, 14.0], [-12.693, 2.384, 14.005], [-18.227, 2.316, 14.007], [-23.808, 2.366, 13.989], [-4.562, 2.447, 14.044], [-10.142, 2.401, 14.145], [-15.74, 2.396, 14.119], [-21.245, 2.431, 14.095], [-26.835, 2.389, 14.159], [-3.044, 2.158, 15.286], [-8.561, 1.701, 15.199], [-14.187, 2.006, 15.303], [-19.705, 1.907, 15.28], [-25.215, 1.841, 15.211], [-0.406, 1.706, 15.432], [-5.854, 2.219, 15.496], [-11.486, 2.33, 15.545], [-17.027, 1.366, 15.243], [-22.569, 2.373, 15.516], [-5.638, 7.076, 17.419], [-28.89, 3.993, 17.918], [-14.767, 7.006, 17.235], [-10.296, 4.48, 17.676], [-24.186, 6.655, 17.652], [-19.678, 4.039, 17.855], [-8.168, 5.815, 17.007], [-30.917, 2.796, 17.165], [-17.112, 5.702, 17.1], [-12.43, 3.178, 17.547], [-26.325, 5.473, 17.731], [-21.943, 2.936, 17.373], [-5.884, 4.741, 17.916], [-28.664, 6.413, 17.355], [-14.992, 4.585, 17.869], [-10.278, 6.92, 17.82], [-24.19, 4.255, 17.768], [-19.544, 6.548, 17.262], [-8.004, 3.398, 17.692], [-31.165, 5.232, 17.708], [-17.228, 3.284, 17.618], [-12.612, 5.589, 17.747], [-26.492, 3.065, 17.628], [-21.857, 5.354, 17.714], [-7.021, 4.146, 20.012], [-30.071, 6.913, 19.49], [-16.294, 4.15, 19.968], [-11.626, 6.693, 19.924], [-25.547, 4.29, 19.893], [-20.759, 6.927, 19.548], [-9.324, 3.091, 19.921], [-4.654, 5.553, 19.967], [-18.534, 3.125, 19.948], [-13.91, 5.454, 19.988], [-27.786, 3.117, 19.955], [-23.257, 5.515, 19.888], [-6.914, 6.585, 19.526], [-30.212, 4.445, 19.997], [-16.122, 6.534, 19.396], [-11.619, 4.259, 19.826], [-25.514, 6.737, 19.843], [-20.906, 4.482, 19.985], [-9.242, 5.531, 19.812], [-4.636, 3.101, 19.637], [-18.502, 5.576, 19.599], [-13.948, 3.018, 19.729], [-27.881, 5.56, 19.806], [-23.144, 3.071, 19.826], [-8.472, 6.747, 22.05], [-31.642, 4.315, 22.05], [-17.74, 6.747, 22.05], [-13.106, 4.315, 22.05], [-27.008, 6.747, 22.05], [-22.374, 4.315, 22.05], [-6.155, 3.099, 22.05], [-29.325, 5.531, 22.05], [-15.423, 3.099, 22.05], [-10.789, 5.531, 22.05], [-24.691, 3.099, 22.05], [-20.057, 5.531, 22.05], [-8.472, 4.315, 22.05], [-31.642, 6.747, 22.05], [-17.74, 4.315, 22.05], [-13.106, 6.747, 22.05], [-27.008, 4.315, 22.05], [-22.374, 6.747, 22.05], [-6.155, 5.531, 22.05], [-29.325, 3.099, 22.05], [-15.423, 5.531, 22.05], [-10.789, 3.099, 22.05], [-24.691, 5.531, 22.05], [-20.057, 3.099, 22.05], [-5.383, 6.747, 24.195], [-28.553, 4.315, 24.195], [-14.651, 6.747, 24.195], [-10.017, 4.315, 24.195], [-23.919, 6.747, 24.195], [-19.285, 4.315, 24.195], [-7.7, 5.531, 24.195], [-30.87, 3.099, 24.195], [-16.968, 5.531, 24.195], [-12.334, 3.099, 24.195], [-26.236, 5.531, 24.195], [-21.602, 3.099, 24.195], [-5.383, 4.315, 24.195], [-28.553, 6.747, 24.195], [-14.651, 4.315, 24.195], [-10.017, 6.747, 24.195], [-23.919, 4.315, 24.195], [-19.285, 6.747, 24.195], [-7.7, 3.099, 24.195], [-30.87, 5.531, 24.195], [-16.968, 3.099, 24.195], [-12.334, 5.531, 24.195], [-26.236, 3.099, 24.195], [-21.602, 5.531, 24.195]]}, "structure_relaxed_by_DFT": {"cell_angstrom": [[0.0, 4.864, 0.0], [-27.803, 0.0, 0.0], [0.0, 0.0, 29.695]], "elements": ["O", "O", "O", "O", "O", "O", "O", "O", "O", "O", "Mo", "Mo", "Mo", "Mo", "Mo", "Mo", "Mo", "Mo", "Mo", "Mo", "O", "O", "O", "O", "O", "O", "O", "O", "O", "O", "O", "O", "O", "O", "O", "O", "O", "O", "O", "O", "Mo", "Mo", "Mo", "Mo", "Mo", "Mo", "Mo", "Mo", "Mo", "Mo", "O", "O", "O", "O", "O", "O", "O", "O", "O", "O", "O", "O", "O", "O", "O", "O", "O", "O", "O", "O", "Mo", "Mo", "Mo", "Mo", "Mo", "Mo", "Mo", "Mo", "Mo", "Mo", "O", "O", "O", "O", "O", "O", "O", "O", "O", "O", "O", "O", "O", "O", "O", "O", "O", "O", "O", "O", "Mo", "Mo", "Mo", "Mo", "Mo", "Mo", "Mo", "Mo", "Mo", "Mo", "O", "O", "O", "O", "O", "O", "O", "O", "O", "O", "Cu", "Cu", "Cu", "Cu", "Cu", "Cu", "Cu", "Cu", "Cu", "Cu", "Cu", "Cu", "Cu", "Cu", "Cu", "Cu", "Cu", "Cu", "Au", "Au", "Au", "Au", "Au", "Au", "Cu", "Cu", "Cu", "Cu", "Cu", "Cu", "Cu", "Cu", "Cu", "Cu", "Cu", "Cu", "Cu", "Cu", "Cu", "Cu", "Cu", "Cu", "Au", "Au", "Au", "Au", "Au", "Au", "Cu", "Cu", "Cu", "Cu", "Cu", "Cu", "Cu", "Cu", "Cu", "Cu", "Cu", "Cu", "Cu", "Cu", "Cu", "Cu", "Cu", "Cu", "Au", "Au", "Au", "Au", "Au", "Au", "Cu", "Cu", "Cu", "Cu", "Cu", "Cu", "Cu", "Cu", "Cu", "Cu", "Cu", "Cu", "Cu", "Cu", "Cu", "Cu", "Cu", "Cu", "Au", "Au", "Au", "Au", "Au", "Au"], "positions_angstrom": [[-1.455, 0.187, 5.5], [-7.016, 0.187, 5.5], [-12.577, 0.187, 5.5], [-18.137, 0.187, 5.5], [-23.698, 0.187, 5.5], [-4.354, 4.06, 5.898], [-9.915, 4.06, 5.898], [-15.475, 4.06, 5.898], [-21.036, 4.06, 5.898], [-26.597, 4.06, 5.898], [-2.845, 4.842, 6.731], [-8.405, 4.842, 6.731], [-13.966, 4.842, 6.731], [-19.527, 4.842, 6.731], [-25.087, 4.842, 6.731], [-0.232, 4.774, 6.943], [-5.792, 4.774, 6.943], [-11.353, 4.774, 6.943], [-16.914, 4.774, 6.943], [-22.474, 4.774, 6.943], [-4.331, 1.032, 7.688], [-9.891, 1.032, 7.688], [-15.452, 1.032, 7.688], [-21.013, 1.032, 7.688], [-26.573, 1.032, 7.688], [-1.591, 1.063, 7.896], [-7.152, 1.063, 7.896], [-12.713, 1.063, 7.896], [-18.273, 1.063, 7.896], [-23.834, 1.063, 7.896], [-2.921, 3.517, 8.111], [-8.482, 3.517, 8.111], [-14.042, 3.517, 8.111], [-19.603, 3.517, 8.111], [-25.164, 3.517, 8.111], [-0.251, 3.385, 8.22], [-5.812, 3.385, 8.22], [-11.373, 3.385, 8.22], [-16.933, 3.385, 8.22], [-22.494, 3.385, 8.22], [-4.225, 2.433, 9.199], [-9.785, 2.433, 9.199], [-15.346, 2.433, 9.199], [-20.907, 2.433, 9.199], [-26.467, 2.433, 9.199], [-1.755, 2.453, 9.308], [-7.316, 2.453, 9.308], [-12.876, 2.453, 9.308], [-18.437, 2.453, 9.308], [-23.998, 2.453, 9.308], [-0.179, 1.479, 10.226], [-5.739, 1.479, 10.226], [-11.3, 1.479, 10.226], [-16.861, 1.479, 10.226], [-22.421, 1.479, 10.226], [-3.039, 1.378, 10.389], [-8.6, 1.378, 10.389], [-14.161, 1.378, 10.389], [-19.721, 1.378, 10.389], [-25.282, 1.378, 10.389], [-4.377, 3.81, 10.517], [-9.937, 3.81, 10.517], [-15.498, 3.81, 10.517], [-21.059, 3.81, 10.517], [-26.619, 3.81, 10.517], [-1.673, 3.894, 10.7], [-7.243, 3.887, 10.703], [-12.793, 3.884, 10.706], [-18.362, 3.89, 10.708], [-23.912, 3.894, 10.701], [-0.113, 0.047, 11.592], [-5.68, 0.036, 11.594], [-11.212, 0.028, 11.597], [-16.773, 0.04, 11.584], [-22.325, 0.017, 11.621], [-3.203, -0.022, 11.74], [-8.745, -0.028, 11.76], [-14.311, -0.018, 11.732], [-19.883, -0.02, 11.756], [-25.45, -0.004, 11.706], [-1.626, 1.02, 12.583], [-7.173, 1.002, 12.638], [-12.721, 1.061, 12.524], [-18.283, 1.041, 12.538], [-23.827, 0.949, 12.612], [-4.482, 1.125, 12.74], [-10.029, 1.152, 12.718], [-15.581, 1.171, 12.696], [-21.167, 1.065, 12.872], [-26.718, 1.138, 12.746], [-0.277, 3.555, 13.011], [-5.887, 3.532, 13.013], [-11.404, 3.572, 13.039], [-16.953, 3.58, 13.014], [-22.516, 3.49, 12.994], [-3.13, 3.489, 13.184], [-8.676, 3.466, 13.263], [-14.242, 3.524, 13.257], [-19.832, 3.444, 13.212], [-25.352, 3.475, 13.198], [-1.583, 2.363, 13.972], [-7.15, 2.326, 14.04], [-12.687, 2.303, 13.937], [-18.203, 2.308, 13.92], [-23.996, 2.299, 13.898], [-4.721, 2.441, 14.135], [-10.267, 2.405, 14.181], [-15.788, 2.45, 14.155], [-21.34, 2.506, 14.266], [-26.998, 2.435, 14.198], [-3.095, 1.583, 14.962], [-8.663, 1.392, 14.983], [-14.182, 1.514, 14.959], [-19.635, 1.668, 14.997], [-25.308, 1.405, 14.908], [-0.444, 1.132, 15.076], [-5.812, 1.11, 15.157], [-11.524, 1.03, 14.87], [-17.006, 1.055, 14.893], [-23.037, 3.015, 15.339], [-5.308, 6.758, 16.965], [-28.574, 4.294, 15.972], [-14.403, 7.0, 16.792], [-9.837, 4.442, 16.838], [-23.68, 6.834, 17.042], [-19.129, 4.411, 16.919], [-7.652, 5.747, 16.703], [-30.825, 2.992, 16.371], [-16.779, 5.76, 16.822], [-12.016, 3.24, 16.757], [-25.85, 5.827, 16.784], [-21.306, 3.149, 17.0], [-5.202, 4.301, 16.191], [-28.505, 6.93, 16.897], [-14.469, 4.556, 16.839], [-9.824, 6.968, 16.921], [-23.796, 4.413, 16.922], [-19.124, 6.882, 16.887], [-7.482, 3.337, 16.832], [-30.722, 5.362, 17.044], [-16.769, 3.343, 16.685], [-12.108, 5.656, 17.006], [-26.281, 3.418, 16.83], [-21.465, 5.552, 16.707], [-6.575, 4.581, 18.936], [-29.81, 6.868, 19.03], [-15.901, 4.468, 19.0], [-11.255, 6.9, 19.092], [-25.175, 4.472, 19.02], [-20.533, 6.852, 19.063], [-8.913, 3.268, 19.068], [-4.317, 5.748, 19.151], [-18.199, 3.23, 19.004], [-13.61, 5.695, 19.066], [-27.502, 3.183, 19.111], [-22.826, 5.663, 19.043], [-6.641, 6.994, 19.09], [-29.77, 4.433, 19.127], [-15.891, 6.9, 18.97], [-11.248, 4.467, 19.101], [-25.206, 6.914, 19.035], [-20.534, 4.448, 19.045], [-8.922, 5.694, 19.025], [-4.288, 3.314, 18.846], [-18.205, 5.667, 19.043], [-13.567, 3.261, 18.996], [-27.481, 5.615, 18.896], [-22.853, 3.238, 19.114], [-8.105, 6.882, 21.241], [-31.274, 4.45, 21.241], [-17.372, 6.882, 21.241], [-12.738, 4.45, 21.241], [-26.64, 6.882, 21.241], [-22.006, 4.45, 21.241], [-5.788, 3.235, 21.241], [-28.957, 5.666, 21.241], [-15.056, 3.235, 21.241], [-10.422, 5.666, 21.241], [-24.323, 3.235, 21.241], [-19.689, 5.666, 21.241], [-8.105, 4.451, 21.241], [-31.274, 6.882, 21.241], [-17.372, 4.451, 21.241], [-12.738, 6.882, 21.241], [-26.64, 4.451, 21.241], [-22.006, 6.882, 21.241], [-5.788, 5.666, 21.241], [-28.957, 3.235, 21.241], [-15.056, 5.666, 21.241], [-10.422, 3.235, 21.241], [-24.323, 5.666, 21.241], [-19.689, 3.235, 21.241], [-5.015, 6.882, 23.386], [-28.185, 4.45, 23.386], [-14.283, 6.882, 23.386], [-9.649, 4.45, 23.386], [-23.551, 6.882, 23.386], [-18.917, 4.45, 23.386], [-7.332, 5.666, 23.386], [-30.502, 3.235, 23.386], [-16.6, 5.666, 23.386], [-11.966, 3.235, 23.386], [-25.868, 5.666, 23.386], [-21.234, 3.235, 23.386], [-5.015, 4.45, 23.386], [-28.185, 6.882, 23.386], [-14.283, 4.45, 23.386], [-9.649, 6.882, 23.386], [-23.551, 4.45, 23.386], [-18.917, 6.882, 23.386], [-7.332, 3.235, 23.386], [-30.502, 5.666, 23.386], [-16.6, 3.235, 23.386], [-11.966, 5.666, 23.386], [-25.868, 3.235, 23.386], [-21.234, 5.666, 23.386]]}, "notes_on_the_results": {"warnings": ["The first layer has been pulled out of shape. For 1 of its 18 Cu, the nearest atom of the film's other layers is 3.38 Å away, against 2.58 Å as it was laid. Parting the film just behind that layer wasn't calculated."]}, "run_times": ["search of a film's placings with PET-MAD (216 atoms): 578 s on 16 vCPUs (AMD EPYC).", "r²SCAN+rVV10 relaxation of a slab, 7 runs (96 to 216 atoms): 77 to 4,822 s each on 16 vCPUs (AMD EPYC)."]}